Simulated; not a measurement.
{"formula": "NdCu3Ru4O12", "space_group": "Im-3", "property": "Bader charges", "method": {"name": "r²SCAN+U (U = 3 eV on Cu), with Bader's analysis of the density", "program": "our DFT code", "known_error": "In our tests on ten compounds of lanthanides with 4f in the core, our DFT code's charge on the lanthanide was 0.03 to 0.08 e higher than VASP's, and no other element's differed by more."}, "notes": ["Sites are numbered by element in the order of the structure's list, and are given only where an element's atoms differ by 0.05 e or more.", "A range is over the atoms of one site, which the magnetic order or its distortion makes unlike.", "A Bader charge is not an oxidation state: in a salt it's usually smaller, and in an alloy it also counts how the atoms share the space.", "Our own script averages the atoms' charges, and gives any maximum of the density on a bond between two like atoms of a non-metal or metalloid to those atoms.", "Electrons between the atoms, as in an electride, count as an atom's unless the density has a maximum there.", "The remaining notes are on the crystal's structure and ground state.", "Nd is calculated as trivalent, with its 4f electrons held in the core, so their moment and levels are left out. Its PAW file is pslibrary's, regenerated with an added f projector that was set by agreement with VASP.", "r²SCAN+U can choose the wrong magnetic order, or give one to a crystal that really has none."], "caution": "The crystal's structure or ground state is in some doubt; see the notes after the results.", "structure": {"cell": {"a": 7.482}, "sites": [["Nd", "2a", 0, 0, 0], ["Cu", "6b", 0, 0.5, 0.5], ["Ru", "8c", 0.25, 0.25, 0.25], ["O", "24g", 0, 0.1743, 0.3035]], "relaxed_in": "r²SCAN+U (U = 3 eV on Cu)", "starting_structure": "a measured one from the Crystallography Open Database"}, "values": {"mean_charges_e": {"Nd": 2.22, "Cu": 1.15, "Ru": 1.8, "O": -1.07}, "charges_of_unlike_sites_e": {"Cu": {"from": 1.13, "to": 1.2}}, "mean_basin_volumes_Å3": {"Nd": 14.6, "Cu": 9.9, "Ru": 10.6, "O": 10.2}}, "ground_state": {"method": "r²SCAN+U", "program": "our DFT code", "energy_above_hull_meV_per_atom": 22, "magnetic_order_without_4f_moments": "ferrimagnetic", "kind_of_order_is_decided_in_this_method": false}, "notes_on_the_results": {"notes": ["The remaining notes are on the crystal's structure and ground state.", "The magnetic order is undecided, since the lowest states are too close to rank with confidence.", "The crystal comes out as a metal with its U, which suits insulators: a U favours moments, and an order of charges or orbitals that would open a gap can be missed.", "The ground state leaves out spin–orbit coupling, which is strong on Ru, and can change or remove the moments, and with them the order and any gap."]}, "run_times": {"this_property": ["Our DFT code, r²SCAN+U single point with Bader charges (20 atoms, 500 k-points, spin-polarised): 64 s on 16 vCPUs (AMD EPYC)."]}}